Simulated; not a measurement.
{"material": "amorphous Zn₇₀Si₁₆In₁₄ oxide", "family": "amorphous oxide semiconductors", "design": {"base": "Zn", "second": "Si", "second_percent": 16, "third": "In", "third_percent": 14, "fourth": null, "fourth_percent": 0}, "nominal_atomic_percent": {"In": 6.28, "O": 55.16, "Si": 7.17, "Zn": 31.39}, "method": "One cell of this glass, which learned potentials quenched from the melt and DFT then relaxed. One cell's values scatter about the glass's. Springs kept the hot anions from pairing. So fast a quench leaves more disorder than a real glass has, and the composition may really crystallise or unmix. VASP then calculated the cells in r²SCAN+rVV10 at one k-point, without spin. A cell counts as relaxed if no force is over 0.15 eV/Å. A learned potential proposes how the ions follow a strain or a field, and directions in which it slides are pinned. That can leave one cell's modulus a fifth too high. The moduli are Voigt's averages, an upper bound. Neighbours are counted within 1.32 times the cation's usual distance to its three nearest anions, and their means are over the cations. The mean bond length averages each kind of bond's median. The formation energy is from the elements' crystals and molecules, whose runs had their own cutoff and k-meshes, with no correction. The electrons' responses are plain r²SCAN's. ε∞ is from our DFT code, by perturbation theory on a 3×3×3 mesh, with the cells as VASP had relaxed them. The ions' part of κ is VASP's, with Born charges from a finite field at one k-point. The spectrum is VASP's, of independent electrons on a 3×3×3 mesh, with the empty bands raised by HSE06's shift. Tauc's line is fitted where α is 30,000 to 200,000 per cm, and no gap is given where it ends well below the cells' lowest transitions. The index is at 633 nm, from our DFT code's ε∞, with that spectrum's dispersion.", "check_against_measurements": {"summary": "Against measurements on dense films and bulk glasses of oxides and oxynitrides, this method's mean error, and its root-mean-square error in a change, were: density 1% low and 5% (45 cases); Young's modulus 18% low and 21% (29 cases); index 1% high and 3% (34 cases); dielectric constant κ 3% low and 37% (76 cases); Tauc gap 13% low and 23% (31 cases, and 1 with no value). Over amorphous materials of all sorts, they were 1% high and 2% for 50 bond lengths, and 1% high and 13% for 53 coordination numbers. No formation energy or thermal conductivity was compared. Those cases had ε∞ from VASP's finite field at one k-point, so the index and κ with our DFT code's ε∞ haven't been compared with measurements.", "properties": {"density": {"bar": "met", "least_change_taken_as_resolved": "12%"}, "Young's modulus": {"bar": "missed, with an error in a change of 21% (23% among films), against a bar of 11% and 64% for predicting no change", "least_change_taken_as_resolved": "26%"}, "refractive index": {"bar": "missed, with an error in a change of 4.1% among films, against a bar of 3.5% and 19% for predicting no change", "least_change_taken_as_resolved": "7%"}, "dielectric constant κ": {"bar": "missed, with an error in a change of 37% (45% among films), against a bar of 15% and 90% for predicting no change", "least_change_taken_as_resolved": "57%"}, "mean bond length": {"bar": "missed, with an error in a change of 2.7% among films, against a bar of 2% and 22% for predicting no change", "least_change_taken_as_resolved": "4%"}, "mean coordination number": {"bar": "missed, with an error in a change of 13% (15% among films), against a bar of 10% and 69% for predicting no change", "least_change_taken_as_resolved": "17%"}}}, "atoms_in_the_cell": {"In": 6, "O": 54, "Si": 7, "Zn": 31}, "density_g_per_cm3": 5.306, "youngs_modulus_gpa": 94.487, "mean_coordination": 4.432, "mean_bond_length_angstrom": 1.97, "formation_energy_ev_per_atom": -1.887, "static_dielectric_constant": 12.96, "refractive_index": 1.992, "bulk_modulus_gpa": 100.665, "shear_modulus_gpa": 35.163, "electronic_dielectric_constant": 3.808, "hse06_gap_between_levels_at_gamma_ev": 2.726, "failures": [], "structure_from_the_learned_potential": {"cubic_cell_side_angstrom": 10.593, "positions_angstrom": {"In": [[8.074, 8.464, 4.924], [5.613, 3.491, 3.574], [0.672, 8.346, 6.852], [5.009, 6.879, 9.758], [5.524, 6.326, 5.943], [4.513, 1.319, 0.863]], "O": [[5.349, 0.285, 9.791], [10.488, 9.678, 2.882], [3.817, 3.249, 0.604], [0.138, 6.127, 2.673], [6.934, 2.386, 4.806], [5.128, 7.869, 4.557], [9.675, 6.92, 8.595], [10.057, 7.819, 5.157], [5.441, 2.429, 7.516], [5.187, 9.173, 7.736], [8.776, 1.827, 2.13], [5.158, 5.121, 2.279], [7.949, 7.181, 3.156], [7.478, 4.507, 7.725], [7.798, 10.035, 3.633], [8.523, 10.096, 8.633], [4.597, 0.466, 5.604], [0.133, 3.465, 6.829], [2.499, 2.531, 6.513], [0.788, 8.725, 9.032], [1.006, 6.19, 6.73], [1.79, 0.93, 3.522], [9.261, 4.494, 4.963], [0.142, 0.534, 0.386], [3.865, 8.572, 9.922], [6.949, 7.485, 9.341], [4.686, 0.0, 2.488], [5.712, 7.989, 1.327], [9.946, 1.868, 4.764], [9.54, 8.075, 0.499], [9.983, 4.074, 9.684], [1.084, 3.921, 4.373], [0.801, 6.378, 10.475], [3.099, 0.006, 8.342], [8.28, 4.332, 1.661], [7.794, 2.363, 10.309], [2.809, 0.063, 0.603], [7.281, 7.351, 6.543], [3.43, 5.751, 0.399], [7.645, 10.242, 6.283], [5.723, 4.852, 10.232], [3.685, 2.815, 3.641], [2.714, 7.942, 2.522], [6.569, 5.054, 4.634], [4.643, 5.866, 7.854], [1.072, 1.815, 8.755], [2.5, 8.51, 5.814], [1.036, 3.555, 1.2], [3.549, 5.63, 5.279], [8.564, 1.82, 7.331], [10.316, 10.316, 6.534], [6.223, 2.529, 1.769], [7.552, 10.078, 0.847], [2.048, 4.262, 8.456]], "Si": [[10.482, 7.615, 9.848], [10.401, 3.333, 5.205], [4.356, 9.819, 8.989], [7.784, 2.792, 1.296], [4.619, 4.662, 0.824], [8.899, 0.247, 7.209], [1.448, 2.914, 7.677]], "Zn": [[7.096, 8.87, 7.879], [10.137, 4.916, 1.045], [8.271, 5.296, 3.389], [1.391, 10.481, 1.882], [7.35, 0.511, 9.838], [3.86, 8.99, 1.369], [7.927, 6.299, 8.143], [2.93, 3.833, 5.11], [1.717, 2.76, 2.801], [3.867, 1.389, 7.234], [5.888, 6.923, 2.912], [9.861, 7.879, 2.579], [6.402, 9.8, 2.4], [6.342, 1.194, 6.25], [0.136, 5.265, 8.284], [3.099, 7.414, 4.305], [7.586, 3.837, 5.939], [9.274, 10.559, 1.529], [3.675, 0.813, 3.986], [0.215, 6.059, 4.744], [8.581, 3.172, 8.699], [7.562, 8.186, 0.432], [8.245, 1.276, 3.928], [0.301, 0.107, 4.568], [1.486, 10.554, 9.576], [5.637, 4.032, 8.445], [1.803, 6.665, 1.531], [2.821, 5.791, 7.163], [4.276, 9.221, 5.969], [0.088, 2.341, 10.456], [2.158, 4.277, 10.388]]}}, "structure_relaxed_by_dft": {"cubic_cell_side_angstrom": 10.572, "positions_angstrom": {"In": [[8.063, 8.443, 4.909], [5.604, 3.485, 3.574], [0.677, 8.328, 6.845], [5.005, 6.878, 9.753], [5.516, 6.321, 5.94], [4.504, 1.308, 0.871]], "O": [[5.327, 0.28, 9.763], [10.465, 9.656, 2.889], [3.815, 3.232, 0.592], [0.157, 6.101, 2.668], [6.92, 2.379, 4.79], [5.129, 7.864, 4.547], [9.663, 6.939, 8.559], [10.041, 7.8, 5.152], [5.421, 2.44, 7.486], [5.18, 9.141, 7.721], [8.778, 1.842, 2.114], [5.141, 5.107, 2.283], [7.935, 7.177, 3.13], [7.452, 4.505, 7.712], [7.784, 10.016, 3.626], [8.524, 10.068, 8.626], [4.602, 0.464, 5.592], [0.118, 3.466, 6.825], [2.475, 2.512, 6.488], [0.803, 8.724, 9.015], [1.008, 6.182, 6.723], [1.79, 0.927, 3.52], [9.236, 4.489, 4.955], [0.12, 0.523, 0.387], [3.83, 8.546, 9.894], [6.943, 7.465, 9.324], [4.673, 10.559, 2.485], [5.683, 7.951, 1.3], [9.933, 1.863, 4.753], [9.524, 8.061, 0.509], [9.957, 4.083, 9.669], [1.085, 3.932, 4.372], [0.797, 6.37, 10.44], [3.077, 10.57, 8.305], [8.25, 4.342, 1.651], [7.773, 2.364, 10.279], [2.799, 0.073, 0.6], [7.276, 7.336, 6.522], [3.413, 5.737, 0.41], [7.64, 10.209, 6.275], [5.716, 4.853, 10.216], [3.676, 2.813, 3.622], [2.685, 7.935, 2.508], [6.556, 5.052, 4.629], [4.636, 5.875, 7.849], [1.056, 1.815, 8.751], [2.49, 8.497, 5.795], [1.034, 3.555, 1.202], [3.553, 5.628, 5.27], [8.539, 1.818, 7.317], [10.31, 10.292, 6.526], [6.21, 2.519, 1.771], [7.521, 10.058, 0.847], [2.054, 4.249, 8.43]], "Si": [[10.466, 7.619, 9.828], [10.38, 3.331, 5.196], [4.331, 9.792, 8.963], [7.766, 2.797, 1.288], [4.608, 4.648, 0.826], [8.893, 0.245, 7.202], [1.435, 2.906, 7.661]], "Zn": [[7.088, 8.843, 7.868], [10.107, 4.923, 1.036], [8.258, 5.291, 3.391], [1.378, 10.467, 1.879], [7.334, 0.505, 9.814], [3.848, 8.969, 1.362], [7.926, 6.287, 8.126], [2.934, 3.826, 5.106], [1.721, 2.762, 2.797], [3.85, 1.382, 7.209], [5.88, 6.9, 2.897], [9.867, 7.853, 2.584], [6.383, 9.763, 2.401], [6.344, 1.184, 6.241], [0.152, 5.27, 8.284], [3.092, 7.404, 4.279], [7.568, 3.825, 5.933], [9.24, 10.519, 1.542], [3.669, 0.805, 3.978], [0.24, 6.042, 4.742], [8.564, 3.178, 8.677], [7.55, 8.161, 0.442], [8.24, 1.275, 3.912], [0.313, 0.093, 4.569], [1.473, 10.542, 9.562], [5.615, 4.03, 8.438], [1.818, 6.613, 1.524], [2.821, 5.792, 7.156], [4.272, 9.198, 5.951], [0.067, 2.339, 10.463], [2.158, 4.243, 10.357]]}}, "run_times": ["r²SCAN response to a field in our DFT code, 4 runs (96 to 98 atoms): 26 to 29 s each on one H100."]}